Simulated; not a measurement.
{"material": "amorphous Mo₆₀Y₂₄Ti₁₆", "nominal_atomic_percent": {"Mo": 60.0, "Ti": 16.0, "Y": 24.0}, "how_its_cells_were_made": "The learned potential PET-MAD-S 1.6 cooled 6 melts of about 100 atoms (starting temperature 1700 to 2100 K) at 13 to 16 K/ps, with its pressure corrected to DFT's, to 45% of their starting temperature, and then to 300 K in a few ps. VASP, in r²SCAN at one k-point, without spin, then relaxed each glass's atoms and volume at 0 K. So fast a quench leaves more disorder than a real glass has, and the composition may really crystallise or unmix.", "cell": "Number 5 of 6. One cell's values scatter about the glass's.", "atoms_in_the_cell": {"Mo": 60, "Ti": 16, "Y": 24}, "structure": {"method": "A learned potential's quench, relaxed in r²SCAN by VASP.", "cubic_cell_side_angstrom": 12.553, "positions_angstrom": {"Mo": [[3.48, 10.73, 5.14], [11.68, 8.85, 7.93], [10.6, 5.25, 11.87], [10.89, 3.56, 3.5], [1.6, 12.26, 5.28], [11.26, 4.54, 6.12], [7.76, 11.19, 6.47], [11.42, 6.33, 3.91], [8.26, 1.05, 11.22], [7.1, 3.24, 6.13], [4.81, 3.7, 11.61], [9.06, 4.43, 7.62], [0.25, 6.5, 12.11], [8.99, 12.48, 1.26], [9.0, 5.84, 10.2], [12.16, 9.58, 12.4], [1.45, 1.23, 7.27], [6.82, 11.11, 2.07], [7.21, 6.05, 6.85], [3.22, 3.64, 3.35], [7.55, 0.5, 4.24], [11.11, 2.3, 7.77], [9.42, 2.62, 5.4], [8.34, 1.39, 7.55], [5.64, 1.4, 11.85], [9.13, 7.52, 8.29], [7.05, 5.97, 2.34], [9.56, 11.0, 11.19], [5.87, 7.55, 5.08], [9.64, 5.29, 1.98], [7.04, 8.55, 2.84], [6.19, 10.67, 4.49], [0.76, 4.41, 4.3], [3.33, 5.9, 4.63], [7.0, 8.81, 8.08], [6.24, 8.61, 0.4], [5.34, 9.98, 6.82], [10.07, 0.96, 3.35], [5.78, 5.01, 4.43], [11.49, 9.48, 2.91], [7.11, 11.26, 12.11], [11.91, 10.64, 9.97], [8.42, 7.07, 0.24], [11.41, 0.18, 11.48], [5.39, 6.11, 0.08], [11.25, 11.5, 1.36], [11.75, 11.69, 4.29], [9.87, 12.51, 6.03], [4.78, 11.37, 0.47], [9.97, 0.25, 9.18], [12.28, 4.83, 1.53], [11.14, 7.49, 1.15], [10.51, 9.65, 5.85], [3.43, 8.36, 4.75], [12.13, 1.85, 5.49], [5.64, 2.5, 4.18], [7.97, 3.32, 3.1], [4.52, 9.59, 2.62], [10.3, 6.92, 6.15], [0.28, 0.83, 9.42]], "Ti": [[4.56, 6.75, 2.37], [0.7, 9.77, 5.35], [7.93, 8.94, 10.67], [11.24, 5.66, 8.93], [8.12, 8.68, 5.65], [9.13, 10.73, 3.66], [8.67, 5.42, 4.72], [5.31, 3.69, 1.7], [9.98, 2.89, 10.03], [2.5, 2.29, 5.08], [11.99, 11.75, 7.4], [9.43, 7.83, 3.28], [9.52, 10.27, 8.44], [10.56, 8.14, 10.84], [6.88, 1.29, 1.61], [9.18, 9.56, 0.88]], "Y": [[10.44, 2.42, 0.65], [0.4, 3.3, 11.1], [2.97, 8.32, 0.03], [3.03, 5.45, 10.26], [1.68, 10.8, 2.41], [1.86, 11.56, 11.65], [3.45, 1.57, 9.62], [0.88, 6.88, 6.29], [7.75, 3.98, 12.41], [4.85, 9.56, 10.25], [0.55, 1.58, 2.55], [4.0, 7.44, 7.55], [2.26, 10.78, 8.06], [6.8, 3.13, 9.33], [5.0, 0.53, 6.49], [1.18, 3.98, 7.74], [1.32, 7.4, 2.75], [1.0, 7.94, 9.78], [4.43, 4.1, 6.99], [6.28, 6.42, 9.88], [6.75, 11.93, 9.26], [4.23, 0.3, 3.05], [2.57, 4.96, 0.95], [2.96, 1.81, 0.45]]}}, "density": {"method": "The volume that VASP's r²SCAN gave after the learned potential's quench.", "known_error": "Against 31 measured amorphous metals it was 3% high on average, and its root-mean-square error in a change was 9%.", "g_per_cm3": 7.27}, "resistivity": {"method": "Calculated by the Kubo–Greenwood formula, in r²SCAN without spin, by our plane-wave PAW DFT code, at 500 eV on a shifted 3×3×3 mesh. The formula's delta function is broadened to a half-width of 0.1 eV at 1/e of its height. The conductivity is averaged over the axes. The structure is VASP's relaxed one, with no thermal motion, so the temperature enters only by the Fermi function. Spin–orbit coupling, localisation beyond the cell, and a real sample's impurities, voids and surfaces are left out.", "known_error": "It narrowly missed our bar on 93 measured amorphous metals with under 40% of Mn, Fe and Co. It was about 10% low on average, and the root-mean-square error of the logarithm was 26% (32% among films), against 53% for one constant. By a split made afterwards, the 71 that are based on transition metals give 21% against 28%, with 83% of clearly different pairs in the right order, where our bar is 85%. All ten that measure over 300 µΩ cm came out at 0.4 to 0.7 of that. Only one of the 93 held nitrogen, and none was a boride or phosphide of an early transition metal.", "cautions": ["Some of these results are doubtful; see the notes after them."], "at_300_k_microohm_cm": 150.0, "at_other_broadenings_microohm_cm": {"0.05 eV": 158.0, "0.2 eV": 148.0, "0.4 eV": 142.0}, "notes_on_the_results": {"cautions": ["In this cell, the program found no broadening at which the conductivity is level at 300 K.", "Among the checked alloys that were calculated at 100 to 200 µΩ cm, one constant did as well as this method (22%), so a small difference from another such alloy may not be real."]}}, "density_of_states": {"method": "Our sums over the same levels, in r²SCAN without spin, by our plane-wave PAW DFT code, each broadened by exp(−x²/s²) with s = 0.15 eV, and counting both spins.", "known_error": "It wasn't checked against measurements. A measured Sommerfeld coefficient is larger than the bare one, by the electrons' coupling to vibrations and spins.", "at_the_fermi_level_per_ev_and_atom": 0.98}, "run_times": ["r²SCAN ground state and Kubo–Greenwood sums in our DFT code (100 atoms): 448 s on 16 vCPUs (AMD EPYC)."]}